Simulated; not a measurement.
{"material": "amorphous SiO₂/largely crystalline HfO₂ with an oxide layer of 75% Ac and 25% Pb", "family": "dipole layers between amorphous silica and largely crystalline hafnia", "design": {"dopant": "Pb", "codopant": "Ac", "share": 75}, "added_cations_1e14_per_cm2": {"Ac": 5.44, "Pb": 1.81}, "method": "Learned potentials made this structure. NEP89 quenched the two films, and PET-MAD relaxed them, and then, with every mass set to 25 u, melted the middle of the stack at 5000 K, held it at 3200 K for 4.5 ps, cooled it to 1400 K in 9 ps and then to 100 K, and relaxed it. r²SCAN at 500 eV (PAW, Γ point, dipole correction) then relaxed it for up to 12 steps, towards 0.12 eV/Å. Atoms tagged 0 stayed where the potentials put them, and those tagged 2 moved as one body. The undoped stacks' and crystalline oxides' values were calculated beforehand in the DFT code, with the same PAW files. A threshold shift is the vacuum step of a blank, which is the same stack with a layer of HfO₂, less this stack's.", "check_against_measurements": "This method missed its check: for six elements, differences between mean shifts were 0.32 V off, where 0.25 was allowed and predicting no change gives 0.44. That supports a large change's direction, and not its size. The other quantities are unchecked. No measured shift was compared for Ac. No measured shift was compared for Pb.", "limits": "There is no silicon channel, gate metal or fixed charge, and the layer was put at the interface by hand. The potentials have no explicit long-range electrostatics. PET-MAD's energies favour large dipoles more than r²SCAN's do, so it probably exaggerates differences between layers. The slab's free faces can set its gap. The melt's height is fixed by an assumed volume for each oxide, which the added thickness mostly repeats.", "note": "This is one small glass. Its step scatters from glass to glass by 0.6 to 1.2 V, depending on the layer, so only the mean of many is a prediction. A state's shares are as the DFT code divides it among the atoms, and another division would give other shares.", "zero_of_the_shifts": "The blank only adds HfO₂ to HfO₂, which should shift nothing, yet its vacuum step lies 0.26 ± 0.05 V from that of the stack with no layer, for an unknown cause. So the zero of these shifts is unsure by about that much, and those from the blank were mostly more negative than the measured ones.", "threshold_shift_of_all_cells_V": {"mean": -0.815, "standard_error": 0.072, "cells": 127, "mean_from_the_stack_with_no_layer": -0.549}, "r2SCAN": {"vacuum_step_hafnia_less_silica_eV": -1.785, "slab_gap_eV": 3.676, "highest_filled_state_shares": {"Si": 0.02, "O": 0.74, "Hf": 0.0, "Pb": 0.22, "Ac": 0.02}, "lowest_empty_state_shares": {"Si": 0.0, "O": 0.4, "Hf": 0.6, "Pb": 0.0, "Ac": 0.0}, "threshold_shift_V": 0.258, "largest_force_left_eV_per_angstrom": 0.092, "dopants": {"Ac": {"effective_coordination_number": 5.66, "oxygen_bond_angstrom": 2.545, "share_of_its_oxygens_on_Si": 0.7, "share_of_its_oxygens_on_Hf": 0.3}, "Pb": {"effective_coordination_number": 3.03, "oxygen_bond_angstrom": 2.314, "share_of_its_oxygens_on_Si": 0.6, "share_of_its_oxygens_on_Hf": 0.2}}, "Si_O_Si_bridges": 39, "oxygens_on_one_Si": 18, "O_O_bonds": 0}, "structure_from_the_learned_potentials": {"cell_angstrom": [10.5, 10.5, 30.0], "elements": "Si Si O O Si O Si O Si Si O O O O O O Si O O Si O O Si O O O O O Si O O O O Si O O Si Si O O Si O Si Si O O Si Si O O O O O O Si O O O O O O O Si O O Si O Si Si O O Si O O O Hf Hf O Hf Hf O Hf Hf O O O O O O Hf O O O O O O O O O Hf Hf O O O Hf Hf O O O Hf O O O O Hf O Hf O O Hf Hf O Hf Hf Hf Hf O O O O O Hf O Hf O O O O O Hf O O O Hf Pb O Ac Ac O O O Pb Ac O O O Ac O O O O Ac Ac", "tags": "1010111100011110001000011011000000011001111000111010100111000110000100011122122211121221221112212221211211121222212111221211212111222211212111221111111111111111111", "positions_angstrom": [[10.304, 4.969, 11.205], [3.743, 7.962, 6.25], [2.933, 6.854, 17.811], [6.683, 7.696, 8.145], [1.165, 0.155, 14.358], [1.347, 7.996, 9.518], [5.82, 8.392, 11.233], [2.712, 5.639, 9.34], [7.82, 4.75, 7.303], [2.595, 2.684, 7.579], [5.491, 1.182, 6.416], [3.54, 7.612, 14.636], [4.905, 2.848, 12.821], [4.266, 8.516, 11.756], [5.917, 1.645, 14.998], [7.615, 5.301, 8.821], [2.109, 6.927, 8.559], [10.08, 1.79, 8.415], [6.09, 6.952, 10.49], [6.416, 6.373, 9.029], [4.412, 10.348, 8.378], [3.906, 3.559, 7.898], [4.159, 0.345, 6.842], [6.186, 9.65, 10.23], [7.83, 9.19, 17.533], [9.396, 4.462, 7.139], [3.721, 5.049, 12.933], [4.249, 0.844, 10.759], [6.806, 7.455, 6.533], [1.114, 6.364, 7.427], [6.284, 1.548, 8.912], [2.072, 2.208, 9.015], [2.573, 7.153, 5.397], [4.028, 4.717, 9.019], [5.128, 5.672, 8.366], [10.5, 3.749, 10.126], [10.161, 7.837, 9.643], [6.64, 1.864, 7.347], [7.368, 5.939, 6.277], [6.324, 4.921, 12.194], [7.658, 4.674, 13.06], [10.079, 6.309, 10.242], [6.205, 2.072, 13.462], [9.496, 8.738, 6.605], [3.752, 9.564, 5.95], [1.523, 3.654, 6.906], [7.778, 8.572, 16.015], [0.515, 2.282, 9.654], [4.475, 4.155, 10.48], [0.493, 5.216, 5.21], [7.546, 5.551, 14.405], [6.892, 3.44, 7.07], [6.655, 0.777, 12.692], [9.544, 8.254, 8.166], [1.056, 6.641, 5.835], [1.0, 4.933, 12.285], [9.721, 8.897, 10.716], [0.54, 1.287, 10.91], [3.296, 7.754, 7.814], [2.926, 1.389, 6.688], [8.011, 1.134, 6.949], [8.175, 9.798, 15.007], [4.847, 4.318, 12.044], [10.473, 7.84, 5.652], [5.292, 7.533, 5.917], [9.605, 1.288, 6.921], [10.063, 10.273, 6.54], [5.308, 0.415, 9.643], [0.107, 3.94, 6.202], [7.954, 8.522, 6.063], [10.096, 2.412, 5.813], [8.258, 5.669, 15.903], [6.771, 8.478, 12.53], [2.609, 0.671, 13.624], [1.969, 4.081, 22.973], [8.689, 0.58, 24.355], [4.748, 1.682, 16.817], [4.687, 7.586, 22.78], [3.442, 0.582, 24.365], [6.103, 2.332, 23.255], [5.776, 5.842, 21.067], [7.037, 2.516, 19.404], [2.07, 2.422, 19.411], [9.94, 4.084, 22.769], [0.703, 2.363, 21.115], [9.939, 0.583, 22.773], [4.738, 2.336, 24.731], [5.885, 9.257, 21.158], [4.688, 0.586, 22.777], [0.856, 5.832, 23.255], [9.184, 4.333, 15.973], [5.699, 4.106, 19.103], [5.682, 7.6, 19.046], [9.937, 7.583, 22.77], [1.968, 7.584, 22.975], [3.692, 1.315, 18.643], [9.986, 2.335, 24.729], [7.546, 9.333, 24.779], [7.546, 5.828, 24.784], [7.136, 9.124, 19.365], [6.103, 9.332, 23.257], [3.347, 2.301, 20.948], [1.336, 10.026, 15.81], [2.296, 2.332, 24.79], [9.995, 7.744, 20.592], [10.215, 0.524, 20.597], [3.193, 6.086, 20.677], [2.297, 9.333, 24.79], [8.837, 9.596, 20.295], [3.441, 7.582, 24.367], [7.218, 0.582, 22.963], [4.688, 4.09, 22.779], [1.968, 0.582, 22.977], [3.522, 9.384, 20.159], [0.855, 2.332, 23.259], [6.791, 2.219, 17.43], [6.867, 5.832, 19.134], [6.241, 8.088, 15.71], [9.987, 9.328, 24.729], [8.692, 7.579, 24.356], [9.898, 3.948, 20.611], [7.545, 2.33, 24.778], [4.592, 0.591, 20.579], [4.487, 7.682, 20.706], [0.854, 9.332, 23.258], [1.874, 5.846, 19.165], [7.218, 4.082, 22.965], [0.912, 0.751, 18.99], [0.681, 7.526, 19.041], [0.638, 4.039, 19.043], [7.215, 7.58, 22.971], [3.441, 4.082, 24.366], [9.987, 5.83, 24.726], [8.691, 4.08, 24.354], [0.325, 5.803, 21.015], [3.112, 4.13, 19.076], [4.738, 5.833, 24.741], [3.421, 2.804, 15.937], [2.295, 5.833, 24.786], [4.422, 4.168, 20.666], [4.294, 10.345, 16.435], [8.879, 2.009, 20.045], [4.74, 9.335, 24.736], [6.101, 5.83, 23.262], [2.514, 6.938, 12.748], [6.255, 0.52, 19.372], [8.618, 2.031, 15.81], [5.014, 9.522, 14.211], [5.862, 2.428, 21.088], [0.584, 9.701, 13.187], [8.913, 4.827, 12.089], [4.555, 6.334, 16.125], [2.277, 3.076, 13.923], [8.778, 7.24, 15.901], [7.218, 5.627, 17.176], [0.7, 9.316, 21.179], [2.256, 10.184, 11.156], [8.187, 7.22, 19.819], [0.261, 1.564, 14.495], [8.145, 4.391, 19.812], [7.544, 3.081, 13.579], [8.703, 9.936, 12.512], [2.368, 9.363, 17.775]]}, "structure_after_r2SCAN": {"cell_angstrom": [10.5, 10.5, 30.0], "elements": "Si Si O O Si O Si O Si Si O O O O O O Si O O Si O O Si O O O O O Si O O O O Si O O Si Si O O Si O Si Si O O Si Si O O O O O O Si O O O O O O O Si O O Si O Si Si O O Si O O O Hf Hf O Hf Hf O Hf Hf O O O O O O Hf O O O O O O O O O Hf Hf O O O Hf Hf O O O Hf O O O O Hf O Hf O O Hf Hf O Hf Hf Hf Hf O O O O O Hf O Hf O O O O O Hf O O O Hf Pb O Ac Ac O O O Pb Ac O O O Ac O O O O Ac Ac", "tags": "1010111100011110001000011011000000011001111000111010100111000110000100011122122211121221221112212221211211121222212111221211212111222211212111221111111111111111111", "positions_angstrom": [[10.478, 5.015, 11.113], [3.743, 7.962, 6.25], [3.434, 7.116, 17.662], [6.683, 7.696, 8.145], [1.341, 0.292, 14.147], [1.395, 8.054, 9.474], [5.881, 8.452, 11.175], [2.704, 5.63, 9.323], [7.82, 4.75, 7.303], [2.595, 2.684, 7.579], [5.491, 1.182, 6.416], [3.727, 7.88, 14.652], [5.046, 3.061, 12.8], [4.317, 8.589, 11.688], [6.187, 1.783, 14.816], [7.615, 5.301, 8.821], [2.109, 6.927, 8.559], [10.08, 1.79, 8.415], [6.082, 6.986, 10.472], [6.416, 6.373, 9.029], [4.412, 10.348, 8.378], [3.906, 3.559, 7.898], [4.159, 0.345, 6.842], [6.222, 9.668, 10.126], [8.227, 9.41, 17.234], [9.396, 4.462, 7.139], [3.966, 5.317, 12.89], [4.292, 0.926, 10.731], [6.806, 7.455, 6.533], [1.114, 6.364, 7.427], [6.284, 1.548, 8.912], [2.072, 2.208, 9.015], [2.573, 7.153, 5.397], [4.028, 4.717, 9.019], [5.128, 5.672, 8.366], [10.546, 3.797, 10.025], [10.22, 7.852, 9.604], [6.64, 1.864, 7.347], [7.368, 5.939, 6.277], [6.523, 4.995, 11.985], [7.822, 4.821, 12.914], [10.205, 6.32, 10.137], [6.382, 2.251, 13.281], [9.496, 8.738, 6.605], [3.752, 9.564, 5.95], [1.523, 3.654, 6.906], [8.073, 8.804, 15.711], [0.51, 2.307, 9.638], [4.508, 4.192, 10.472], [0.493, 5.216, 5.21], [7.661, 5.733, 14.231], [6.892, 3.44, 7.07], [6.73, 0.994, 12.413], [9.544, 8.254, 8.166], [1.056, 6.641, 5.835], [1.216, 4.919, 12.128], [9.795, 8.916, 10.658], [0.452, 1.328, 10.896], [3.296, 7.754, 7.814], [2.926, 1.389, 6.688], [8.011, 1.134, 6.949], [8.405, 10.069, 14.734], [4.999, 4.502, 11.98], [10.473, 7.84, 5.652], [5.292, 7.533, 5.917], [9.605, 1.288, 6.921], [10.063, 10.273, 6.54], [5.321, 0.435, 9.631], [0.107, 3.94, 6.202], [7.954, 8.522, 6.063], [10.096, 2.412, 5.813], [8.582, 5.915, 15.606], [6.874, 8.634, 12.42], [2.787, 0.788, 13.459], [2.421, 4.396, 22.687], [9.141, 0.895, 24.069], [5.081, 1.952, 16.587], [5.14, 7.901, 22.494], [3.894, 0.898, 24.079], [6.555, 2.647, 22.969], [6.237, 6.156, 20.817], [7.471, 2.837, 19.138], [2.543, 2.713, 19.142], [10.392, 4.4, 22.483], [1.164, 2.677, 20.841], [10.391, 0.898, 22.487], [5.19, 2.651, 24.445], [6.345, 9.539, 20.887], [5.14, 0.901, 22.491], [1.308, 6.148, 22.969], [9.527, 4.609, 15.619], [6.137, 4.432, 18.861], [6.137, 7.895, 18.775], [10.389, 7.899, 22.484], [2.42, 7.9, 22.689], [4.183, 1.622, 18.471], [10.438, 2.65, 24.443], [7.998, 9.648, 24.493], [7.998, 6.143, 24.498], [7.585, 9.417, 19.068], [6.555, 9.648, 22.971], [3.788, 2.615, 20.714], [1.444, 10.199, 15.622], [2.748, 2.648, 24.504], [10.445, 8.057, 20.3], [10.669, 0.84, 20.297], [3.649, 6.373, 20.452], [2.749, 9.648, 24.504], [9.335, 9.907, 19.904], [3.893, 7.898, 24.081], [7.67, 0.897, 22.677], [5.14, 4.405, 22.493], [2.42, 0.898, 22.691], [3.967, 9.681, 19.915], [1.308, 2.647, 22.972], [7.132, 2.522, 17.208], [7.32, 6.142, 18.886], [6.527, 8.322, 15.516], [10.44, 9.644, 24.443], [9.144, 7.894, 24.07], [10.352, 4.245, 20.307], [7.997, 2.645, 24.492], [5.038, 0.886, 20.29], [4.933, 7.989, 20.405], [1.307, 9.647, 22.972], [2.324, 6.123, 18.928], [7.67, 4.398, 22.679], [1.373, 1.062, 18.728], [1.094, 7.788, 18.749], [1.077, 4.33, 18.755], [7.667, 7.896, 22.685], [3.893, 4.397, 24.08], [10.439, 6.145, 24.44], [9.143, 4.395, 24.068], [0.795, 6.106, 20.751], [3.558, 4.429, 18.831], [5.19, 6.148, 24.455], [3.68, 3.043, 15.835], [2.747, 6.148, 24.5], [4.863, 4.484, 20.4], [4.562, 10.62, 16.263], [9.33, 2.327, 19.78], [5.192, 9.65, 24.45], [6.553, 6.145, 22.976], [2.671, 7.174, 12.832], [6.736, 0.809, 19.137], [8.898, 2.197, 15.532], [5.211, 9.78, 14.019], [6.316, 2.734, 20.825], [0.758, 9.794, 13.01], [9.128, 4.966, 12.038], [4.968, 6.548, 15.89], [2.447, 3.26, 13.742], [9.08, 7.489, 15.518], [7.648, 5.924, 16.955], [1.143, 9.63, 20.906], [2.278, 10.236, 10.995], [8.624, 7.529, 19.602], [0.452, 1.714, 14.233], [8.6, 4.692, 19.533], [7.729, 3.231, 13.415], [8.867, 10.241, 12.265], [2.683, 9.563, 17.465]]}, "run_times": ["melt and quench of 2 cells with the learned potential PET-MAD, 64 runs (163 atoms): 2,033 to 6,212 s each on 4 vCPUs (AMD EPYC, Intel Xeon).", "r²SCAN relaxation, 128 runs (163 atoms): 341 to 1,994 s each on 16 vCPUs (AMD EPYC, Intel Xeon).", "HSE06 single point, 4 runs (163 atoms): 802 to 1,280 s each on 16 vCPUs (AMD EPYC, Intel Xeon)."]}